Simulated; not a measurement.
{"formula": "NaTl4Br5", "space_group": "Immm", "property": "relaxed structure and formation energy", "method": {"name": "r²SCAN+rVV10", "program": "our DFT code"}, "notes": ["A learned potential took the relaxation's first steps, and DFT finished it. No distortion of lower symmetry was looked for, except any that an order of spins or orbitals brings, so the crystal may be unstable against one.", "The values with spin–orbit coupling rest on a further run, with no atom moved. All the others leave it out. In our tests on six compounds, our DFT code and VASP differed by 0.01 eV per atom on average in the coupling's effect on the formation energy.", "The hull is built from a list of measured and predicted phases of these elements, in the same method. Most of those were relaxed by a learned potential and then loosely by DFT, which in a few left the potential's cell as it was.", "Without spin–orbit coupling, which lowers free atoms of Tl, Pb, Bi and Po, the cohesive energy is too high.", "A label such as Tl1 counts that element's sites, in the structure's order.", "The formation energy is relative to bcc Na, hcp Tl and solid Br₂.", "Our list of phases has no other structure of this formula, so none was compared.", "Without spin–orbit coupling, the gap in r²SCAN+rVV10 of a halide of Tl or Pb is typically about 10% too narrow.", "With spin–orbit coupling a gap in r²SCAN+rVV10 is usually too narrow, so it needn't be nearer the real one than the gap without."], "values": {"formation_energy_eV_per_atom": -1.085, "energy_above_hull_meV_per_atom": 38, "cohesive_energy_eV_per_atom": 2.88, "band_gap_eV": 2.32, "gap_is_direct": false, "least_direct_gap_eV": 2.59, "density_g_per_cm3": 6.1, "volume_Å3_per_atom": 33.77, "magnetic_order": "none", "formation_energy_with_spin_orbit_eV_per_atom": -1.018, "band_gap_with_spin_orbit_eV": 2.08, "least_direct_gap_with_spin_orbit_eV": 2.35, "dimensions_of_bonding": 3, "is_polar": false, "nearest_neighbours_Å": {"Na–Br": 2.97, "Tl–Br": 3.24}, "neighbours": {"Na": "6 Br (4 at 2.97 and 2 at 3.24 Å) [NaBr₆ octahedron, angles 84 to 96°]", "Tl1": "6 Br (2 at 3.25, 2 at 3.26 and 2 at 3.37 Å) [TlBr₆ octahedron, angles 82 to 96°]", "Tl2": "6 Br (2 at 3.24, 2 at 3.26 and 2 at 3.35 Å) [TlBr₆ octahedron, angles 83 to 96°]", "Br1": "4 Tl at 3.24 Å and 2 Na at 3.24 Å", "Br2": "2 Na at 2.97 Å (96° apart) and 4 Tl (2 at 3.26 and 2 at 3.37 Å)", "Br3": "6 Tl (2 at 3.25, 2 at 3.26 and 2 at 3.35 Å)"}, "lowest_mixture_of_other_formulas": [{"formula": "TlBr", "space_group": "Pm-3m", "share_of_atoms": 0.8, "formation_energy_eV_per_atom": -0.954, "structure_is_from": "the Materials Project"}, {"formula": "NaBr", "space_group": "Fm-3m", "share_of_atoms": 0.2, "formation_energy_eV_per_atom": -1.8, "structure_is_from": "the Materials Project"}], "energy_above_that_mixture_meV_per_atom": 38}, "structure": {"cell": {"a": 4.424, "b": 6.481, "c": 23.561}, "sites": [["Na", "2a", 0, 0, 0], ["Tl", "4i", 0, 0, 0.192], ["Tl", "4i", 0, 0, 0.3998], ["Br", "2d", 0.5, 0, 0.5], ["Br", "4j", 0.5, 0, 0.0838], ["Br", "4j", 0.5, 0, 0.2929]], "relaxed_in": "r²SCAN+rVV10", "before_relaxation": {"source": "a calculated one from the Alexandria database", "space_group": "Immm", "cell": {"a": 4.597, "b": 6.643, "c": 23.684}, "sites": [["Na", "2a", 0, 0, 0], ["Tl", "4i", 0, 0, 0.1943], ["Tl", "4i", 0, 0, 0.4013], ["Br", "2d", 0.5, 0, 0.5], ["Br", "4j", 0.5, 0, 0.0855], ["Br", "4j", 0.5, 0, 0.2951]]}}, "notes_on_the_results": {"notes": ["Through its 6 Br, Na shares edges with 2 Na and 10 Tl, and corners with 2 Na (Na–Br–Na 180°) and 4 Tl. Through its 6 Br, Tl1 shares edges with 1 Na and 11 Tl, and corners with 2 Na and 4 Tl (Tl–Br–Tl 167 to 178°). Through its 6 Br, Tl2 shares edges with 4 Na and 8 Tl, and corners with 6 Tl (Tl–Br–Tl 166 to 180°).", "The relaxed crystal is itself among the listed phases, one from Alexandria.", "No moments survive from a start with parallel spins.", "The band gap is indirect, from a point near k = (0, 0.46, 0) to the zone-boundary point k = (0.5, 0.5, 0). The least direct gap lies at the zone-boundary point k = (0.5, 0.5, 0). Here k is in the reciprocal axes of the conventional cell."], "on_the_method": {"known_error": "On compounds with a large volume per atom in our tests, it missed measured formation enthalpies by 0.06 eV per atom and volumes by 1.7% on average. Its competing phases and elements may have used any of our builds. Put on one zero, their energies agreed within 0.13 meV per atom in nine of ten, but about one magnetic run in fifty ended in another state."}}, "run_times": {"relaxation_and_ground_state": ["The learned potential PET-MAD, first guess at the structure, which DFT may not use (10 atoms): 10 s on 4 vCPUs (AMD EPYC).", "Our DFT code, r²SCAN+rVV10 single point, 2 runs (10 atoms, 25 k-points): 6 s and 17 s (spin-polarised) on 4 vCPUs (Intel Xeon).", "Our DFT code, r²SCAN+rVV10 relaxation (10 atoms, 25 k-points, 7 steps): 24 s on 4 vCPUs (Intel Xeon).", "Our DFT code, r²SCAN+rVV10 relaxation (10 atoms, 120 k-points, 2 steps): 9 s on 16 vCPUs (Intel Xeon).", "Our DFT code, r²SCAN+rVV10 single point with band energies (10 atoms, 25 k-points, bands at 52 k-points): 8 s on 16 vCPUs (Intel Xeon).", "Our DFT code, r²SCAN+rVV10 single point with band energies, 2 runs (10 atoms, 25 k-points): 10 s (bands at 26 k-points) and 14 s (bands at 20 k-points) on 4 vCPUs (Intel Xeon).", "Our DFT code, r²SCAN+rVV10+SOC single point with band energies, 2 runs (10 atoms, 25 k-points): 9 s (bands at 11 k-points) and 16 s (with a search for the band edges over many further k-points) on 16 vCPUs (Intel Xeon).", "Together these used 17 vCPU-minutes."]}}